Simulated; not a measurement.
{"formula": "Ba5SnTe6", "space_group": "C2/m", "property": "point defect", "of": {"defect": "Sn on Ba's site", "site": ["Ba", "4g", 0, 0.3315, 0]}, "method": {"name": "HSE06 supercell at one k-point, with the atoms held where r²SCAN+rVV10 left them after a search in PBEsol, and corrected for its size", "program": "VASP 6.6.1, with our DFT code for the band gap and the permittivities, and pydefect 0.10.1 for the correction"}, "notes": ["Charges from +2 to 0 were calculated, in a supercell of 48 atoms whose images lie 12.9 Å apart. There, at one mean-value k-point, away from Γ, VASP relaxed 15 defect structures with PBEsol, and then, with r²SCAN+rVV10, the best at each charge that the defect held. A relaxation stops, often at its first step in the second functional, once it is predicted to gain under 4 meV more in the first or 8 meV in the second, and that gain is counted. One that runs out of steps may have up to 50 meV left. The size correction (after Kumagai and Oba) uses a static permittivity of 24 to 33 by axis. Of three sites it is on the one that is lowest at a charge of +2, by 0.18 and 0.29 eV in PBEsol. Its other charges were started only there, and on another site its levels may differ.", "Only the nearest neighbours are listed, so longer bonds may be left out.", "The remaining notes are on the crystal's structure and ground state.", "The gap in r²SCAN+rVV10 is typically 20 to 30% too narrow, by our tests.", "With spin–orbit coupling a gap in r²SCAN+rVV10 is usually too narrow, so it needn't be nearer the real one than the gap without."], "caution": "Some of these results are doubtful; see the notes after them.", "structure": {"cell": {"a": 8.472, "b": 14.67, "c": 8.472, "beta": 109.51}, "sites": [["Ba", "2a", 0, 0, 0], ["Ba", "4g", 0, 0.3315, 0], ["Ba", "4h", 0, 0.1661, 0.5], ["Sn", "2d", 0, 0.5, 0.5], ["Te", "4i", 0.2618, 0, 0.7429], ["Te", "8j", 0.2403, 0.34, 0.7414]], "relaxed_in": "r²SCAN+rVV10", "starting_structure": "a calculated one from the Alexandria database"}, "values": {"host_band_gap_eV": 2.3, "stable_charges": [1, 0], "further_charges_may_be_stable": true, "transition_levels": [{"charges": "+1/0", "above_valence_band_eV": 0.35, "below_conduction_band_eV": 1.95}]}, "ground_state": {"method": "r²SCAN+rVV10", "program": "our DFT code", "energy_above_hull_meV_per_atom": 37, "magnetic_order": "none"}, "notes_on_the_results": {"notes": ["VASP then ran HSE06 on two of the defect's structures and on the perfect cell, with the atoms held. Those are the states that were stable in r²SCAN or might become so, and the hybrid hasn't tested any other charge. The valence-band top is the perfect cell's highest level, moved by r²SCAN's step from its k-point to the true top, and the gap of 2.3 eV is HSE06's by our DFT code. These values leave out spin–orbit coupling, which narrows the ground state's gap by 0.13 eV.", "As the Fermi level rises through the gap, the defect's charge goes from +1 to 0. (+1/0) lies 0.35 eV above the valence-band top and 1.95 eV below the conduction-band bottom. No negative state was found to be stable in the gap.", "Counting from the valence-band top, the study from r²SCAN+rVV10's energies, in the same gap, has (+1/0) at 0.40 eV.", "At a charge of +1, with one unpaired electron and 43% of the atoms' spin on one Sn and one Te, it has 6 Te at 3.00 to 3.27 Å, where Ba had 6 Te at 3.46 to 3.57 Å. At a charge of 0, it has 4 Te at 3.04 to 3.32 Å, where Ba had 6 Te at 3.46 to 3.57 Å (of which 2 Te are now 3.94 Å away), and lies 0.4 Å off the site.", "No run was made at a negative charge, since the search stops where PBEsol shows no level of the defect's own for more electrons, so such a state isn't ruled out.", "In the study in r²SCAN, the last hole at a charge of +1 is bound hardly more deeply, if at all, than one that traps itself in the perfect crystal, which gains perhaps 0.27 eV with its self-interaction avoided. So it may belong or pass to the host, and that charge may not be stable."], "on_the_method": {"known_error": "This sort of defect wasn't checked systematically, but donors' levels deeper than 0.1 eV were 0.3 eV from measured ones on average, and anion vacancies' 0.5 eV."}}, "run_times": {"this_property": ["Our DFT code, r²SCAN single point, 2 runs (12 atoms): 12 s (3×3×3 k-mesh) and 26 s (84 k-points) on 4 vCPUs (AMD EPYC).", "Our DFT code, r²SCAN single point with band energies, 2 runs (12 atoms, 3×3×3 k-mesh): 12 s (bands at 37 k-points) and 16 s (bands at 52 k-points) on 16 vCPUs (AMD EPYC).", "Our DFT code, r²SCAN single point with band energies (12 atoms, 3×3×3 k-mesh, bands at 10 k-points): 16 s on 4 vCPUs (AMD EPYC).", "Our DFT code, HSE06 single point with band energies, 2 runs (12 atoms, 3×3×3 k-mesh): 2.9 min (bands at 1 k-point) and 3.9 min (bands at 4 k-points) on 16 vCPUs (AMD EPYC).", "Our DFT code, r²SCAN single point with band energies (12 atoms, 36 k-points, bands at 4 k-points): 23 s on 4 vCPUs (AMD EPYC).", "Our DFT code, r²SCAN DFPT Γ-point phonons, permittivity and Born charges with their ground state (12 atoms, 32 k-points, further k-points of its own for the field's response): 67 s on 16 vCPUs (AMD EPYC).", "Our DFT code, r²SCAN DFPT Γ-point phonons with their ground state (12 atoms, 5×5×5 k-mesh): 1.8 min on 16 vCPUs (AMD EPYC).", "pydefect, finite-size charge corrections, 13 runs: 2 s each on 4 vCPUs, summing to 26 s.", "Its runs, timed or not, include those on the perfect crystal, and the semilocal search for the defect's structures."]}}